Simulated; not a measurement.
{"formula": "SrNi2Ge2", "space_group": "I4/mmm", "property": "phonon spectrum", "method": {"name": "harmonic phonons by finite displacements in r²SCAN", "program": "The DFT code for the forces and phonopy 4.13 for the interpolation, with our own scripts for the force constants and sums", "known_error": "In our tests on crystals that r²SCAN makes metals without moments, the entropy at 298 K was typically 2% from the measured one and at worst 13% too low (13 crystals), the highest optical frequency at Γ, without any longitudinal shift, typically 4% and at worst 14% (14), and the zone's boundary wasn't tested."}, "notes": ["The force constants are from frozen waves at 10 distinct wavevectors, on a superlattice that is at least 11 Å across. The softest waves were calculated again with more k-points.", "The electrons are smeared by 0.15 eV, which weakens any anomaly that comes from the Fermi surface.", "The sums over the modes are given whether or not the crystal survives to each temperature, and leave out anharmonicity, thermal expansion and the electrons' part.", "The k-points can move a metal's low modes far: in our tests a denser mesh raised one by half in one metal, and made a large imaginary one real in another.", "An instability that the Fermi surface causes between the calculated wavevectors could be missed, as could a weak one to a uniform strain.", "The Debye temperature is that of a Debye spectrum with the same mean frequency, and can lie far from the usual one, which rests on the sound waves.", "The dispersion's lines are in the reciprocal axes of the conventional cell, and run from Γ up to the wave that doubles the primitive cell. A point with * is interpolated, which is least sure for the lowest branches, and can make a real mode imaginary.", "Wavevectors q are in the reciprocal axes of the conventional cell."], "structure": {"cell": {"a": 4.15, "c": 10.359}, "sites": [["Sr", "2a", 0, 0, 0], ["Ni", "4d", 0, 0.5, 0.25], ["Ge", "4e", 0, 0, 0.357]], "relaxed_in": "r²SCAN", "starting_structure": "a calculated one from the Materials Project"}, "values": {"has_imaginary_modes": false, "highest_frequency_cm-1": 250, "optical_frequencies_at_gamma_cm-1": [68, 68, 133, 133, 145, 160, 172, 222, 247, 247, 250, 250], "frequencies_at_zone_boundary_cm-1": {"q = (1/2, 0, 1/2)": [26, 39, 46, 81, 116, 116, 136, 145, 146, 212, 214, 215, 218, 241, 243], "q = (0, 0, 1)": [49, 49, 79, 79, 84, 116, 116, 127, 168, 170, 228, 247, 247, 249, 249], "q = (1/2, 1/2, 0)": [72, 83, 109, 120, 123, 131, 131, 182, 186, 203, 205, 226, 226, 231, 233]}, "dispersion_cm-1": {"(ζ, 0, 0)": {"ζ = 0": [0, 0, 0, 68, 68, 133, 133, 145, 160, 172, 222, 247, 247, 250, 250], "ζ = 1/4*": [18, 46, 58, 83, 97, 113, 124, 134, 166, 183, 220, 233, 241, 245, 248], "ζ = 1/2": [15, 41, 49, 83, 116, 117, 137, 145, 146, 208, 215, 216, 219, 241, 243], "ζ = 3/4*": [41, 52, 65, 82, 83, 115, 131, 138, 165, 183, 222, 234, 238, 243, 247], "ζ = 1": [49, 49, 79, 79, 84, 116, 116, 127, 168, 170, 228, 247, 247, 249, 249]}, "(ζ, ζ, 0)": {"ζ = 0": [0, 0, 0, 68, 68, 133, 133, 145, 160, 172, 222, 247, 247, 250, 250], "ζ = 1/8*": [35, 46, 47, 65, 84, 116, 135, 139, 170, 171, 222, 243, 245, 246, 248], "ζ = 1/4": [52, 67, 81, 86, 111, 125, 127, 135, 175, 176, 221, 230, 238, 242, 242], "ζ = 3/8*": [58, 82, 103, 121, 128, 131, 132, 141, 182, 191, 223, 224, 226, 234, 237], "ζ = 1/2": [72, 83, 109, 120, 123, 131, 131, 182, 186, 203, 205, 226, 226, 231, 233]}, "(0, 0, ζ)": {"ζ = 0": [0, 0, 0, 68, 68, 133, 133, 145, 160, 172, 222, 247, 247, 250, 250], "ζ = 1/4*": [20, 20, 28, 69, 69, 131, 131, 143, 162, 171, 222, 247, 247, 250, 250], "ζ = 1/2": [36, 36, 53, 71, 71, 126, 126, 138, 165, 170, 223, 247, 247, 249, 249], "ζ = 3/4*": [46, 46, 75, 76, 76, 120, 120, 131, 167, 170, 226, 247, 247, 249, 249], "ζ = 1": [49, 49, 79, 79, 84, 116, 116, 127, 168, 170, 228, 247, 247, 249, 249]}}, "density_of_states": {"bin_width_cm-1": 20, "percent_of_modes": [0, 3, 8, 7, 6, 9, 16, 4, 6, 3, 8, 16, 11]}, "mean_frequency_cm-1": 153, "mean_frequency_by_element_cm-1": {"Sr": 122, "Ni": 160, "Ge": 160}, "debye_temperature_of_the_mean_frequency_K": 293, "widest_gap_cm-1": 0, "zero_point_energy_meV_per_atom": 28.4, "vibrational_free_energy_meV_per_atom": {"50 K": 27, "100 K": 23, "200 K": 1, "298 K": -32, "600 K": -176, "1000 K": -427}, "vibrational_entropy_J_per_K_mol_atoms": {"50 K": 5.0, "100 K": 13.7, "200 K": 27.5, "298 K": 36.6, "600 K": 53.6, "1000 K": 66.2}, "isochoric_heat_capacity_J_per_K_mol_atoms": {"50 K": 8.4, "100 K": 16.7, "200 K": 22.2, "298 K": 23.7, "600 K": 24.6, "1000 K": 24.8}, "isochoric_specific_heat_at_298_K_J_per_g_K": 0.338, "mean_on_site_force_constant_N_per_m": {"Sr": 82, "Ni": 106, "Ge": 134}, "rms_displacement_along_one_axis_at_298_K_Å": {"Sr": 0.097, "Ni": 0.13, "Ge": 0.122}, "rms_displacement_along_one_axis_at_0_K_Å": {"Sr": 0.042, "Ni": 0.051, "Ge": 0.047}, "rms_displacement_by_axis_at_298_K_Å": {"Sr": {"c": 0.09, "perpendicular to c": 0.1}, "Ni": {"c": 0.097, "perpendicular to c": 0.144}, "Ge": {"c": 0.141, "perpendicular to c": 0.112}}}, "measured": ["Measured: Debye temperature 274 K (ThCr2Si2-type body-centered tetragonal, ceramic, calorimetric, thermal relaxation calorimetry).", "Measured: Debye temperature 287 K (ThCr2Si2-type body-centered tetragonal, ceramic, calorimetric, thermal relaxation calorimetry)."], "ground_state": {"method": "r²SCAN", "program": "dft", "energy_above_hull_meV_per_atom": 0, "magnetic_order": "none"}, "notes_on_the_results": {"notes": ["The zone's boundary is listed only where a wave doubles the cell. The softest mode there has 58% of its kinetic energy on Ni and 42% on Ge, and moves the atoms mostly perpendicular to c. Ni moves furthest.", "The spectrum has no gap wider than 6 cm⁻¹."]}, "run_times": {"this_property": ["r²SCAN single point (5 atoms, 1,152 k-points): 14 s on 4 vCPUs (AMD EPYC).", "r²SCAN single point, 42 runs: from 14 s (5 atoms, 1,152 k-points) to 1.9 min (10 atoms, 1,536 k-points) on 16 vCPUs, summing to 41 min.", "phonopy, phonon spectrum and thermal properties from given force constants (5 atoms): 1 s on 4 vCPUs (AMD EPYC).", "phonopy, phonon density of states from given force constants (5 atoms): 1 s on 4 vCPUs (AMD EPYC).", "phonopy, phonon dispersion from given force constants (5 atoms): 1 s on 4 vCPUs (AMD EPYC).", "Together these used 11 vCPU-hours."]}}